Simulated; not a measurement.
{"material": "P4/mmm TiAl(110) on Cmcm Nb₂B₃(010)", "family": "joints between two conductors", "design": {"substrate": "Nb2B3", "film": "TiAl", "fit": 1}, "method": "One abrupt interface between two stoichiometric slabs in vacuum, at 0 K, with the film strained to the substrate. Indices are on the axes of each space group's standard setting. Each crystal was relaxed beforehand in r²SCAN+rVV10 in VASP. The learned potential PET-MAD ranked its faces and endings, and with D3 chose the arrangement, and but for magnetic metals and some other magnets set the film's thinning and inner displacements and each slab's far face, which DFT holds as they are. r²SCAN+rVV10 in our DFT code (PAW, 480 eV, dipole correction) relaxed up to 6 Å on each side of the interface, and the same atoms of each slab alone, for up to three pairs of endings. The values are those of the pair with the highest work of separation less the cost of its two cuts, which is the potential's less what the bare slabs gain in DFT.", "check_against_measurements": {"summary": "The works were compared with published values for 30 pairs. The 6 pairs of solid elements, whose values rest on estimated surface energies, were 0.27 J/m² off (root mean square), but the 24 of a metal on a carbide, nitride or boride, mostly measured as liquid drops and then raised by 28% (the median by which the solid metals' calculated surface energies exceed their liquids' measured surface tensions), were 1.3 J/m² too high on average, and their differences hardly beat predicting none (1.15 against 1.26 J/m²). The work functions of 41 faces, nearly all of elements, were 0.31 eV off, and 0.11 eV too low on average. Works between other compounds, and the distance, are unchecked. About a fifth of the library was added after this comparison: most of its magnets, ordered alloys and semimetals, every crystal of over 24 atoms, and those with Pr, Nd or a noble gas.", "properties": {"work of separation": {"bar": "missed, with an error in a change of 1.18 J/m², against a bar of 0.45 and 1.44 for predicting no change", "least_change_taken_as_resolved": "1.45 J/m²"}, "contact potential": {"bar": "missed, with an error in a change of 0.41 eV, against a bar of 0.30 and 0.82 for predicting no change", "least_change_taken_as_resolved": "0.45 eV"}}}, "warnings": ["Nothing tests how far the two crystals would react in time, or whether this interface could be grown. Other faces, endings or oxygen contents can give very different values."], "caution": "Some of these results are doubtful; see the notes after them.", "substrate": {"formula": "Nb2B3", "space_group": "Cmcm", "lattice_lengths_A": [3.302, 19.476, 3.123], "face": "(010)", "cells_in_the_ending": 1, "outer_planes_before_relaxing": "Nb, B at 0.7 Å, B at 1.7 Å, Nb at 2.6 Å", "on_the_relaxed_bare_face": "each element's outermost atom lies at a depth of 0.0 Å for Nb and 0.7 Å for B", "bare_work_function_eV": 4.17}, "film": {"formula": "TiAl", "space_group": "P4/mmm", "lattice_lengths_A": [2.806, 2.806, 4.061], "face": "(110)", "cells_in_the_ending": 1, "outer_planes_before_relaxing": "TiAl, TiAl at 2.0 Å", "on_the_relaxed_bare_face": "each element's outermost atom lies at a depth of 0.0 Å for Al and 0.0 Å for Ti", "note": "The lattice lengths are the unstrained crystal's, and the bare levels the strained film's.", "bare_work_function_eV": 4.17}, "fit": "5 cells of TiAl(110) on 8 of Nb₂B₃(010), with [1-1-2] along [101], in 82.5 Å² and 220 atoms; the film is strained by +3.2% and −0.8% in the plane and −1.2% along its normal", "values": {"work_of_separation_J_per_m2": 3.71, "shortest_distance_across_A": 2.5, "contact_potential_eV": -0.0}, "standard_errors": {}, "definitions": {"work_of_separation_J_per_m2": "The energy to part the interface into two relaxed slabs, with the film still strained.", "shortest_distance_across_A": "The shortest distance between an atom of the substrate and one of the film.", "contact_potential_eV": "The film's work function less the substrate's, on the bare faces that join."}, "search": ["the learned potential PET-MAD, with D3's dispersion, relaxed 32 placings, and has a work of separation of 3.99 J/m² for this one", "Nb₂B₃ ends, before relaxing and in one cell of its face, in Nb, B at 0.7 Å, B at 1.7 Å, Nb at 2.6 Å", "TiAl ends, before relaxing and in one cell of its face, in TiAl, TiAl at 2.0 Å", "TiAl's (110) is (100) on the fcc-like axes that are often used for it"], "other_endings": [], "bonding": "shortest distance across 2.50 Å (Al–B, the film's atom first); contacts within 1.17 times their covalent radii and 0.7 Å of both atoms' shortest: Ti–B 4.8 per nm² at 2.50–2.73 Å, Ti–Nb 18.2 per nm² at 2.61–3.25 Å, Al–Nb 18.2 per nm² at 2.66–3.07 Å", "structure": {"cell_A": [[6.247, 6.603, 0.0], [-6.247, 6.603, 0.0], [0.0, 0.0, 43.2]], "symbols": "Nb B B Nb B B Nb B B Nb Nb B B Nb B B Nb B B Nb Nb B B Nb B B Nb B B Nb Nb B B Nb B B Nb B B Nb Nb B B Nb B B Nb B B Nb Nb B B Nb B B Nb B B Nb Nb B B Nb B B Nb B B Nb Nb B B Nb B B Nb B B Nb Nb B B Nb B B Nb B B Nb Nb B B Nb B B Nb B B Nb Nb B B Nb B B Nb B B Nb Nb B B Nb B B Nb B B Nb Nb B B Nb B B Nb B B Nb Nb B B Nb B B Nb B B Nb Nb B B Nb B B Nb B B Nb Nb B B Nb B B Nb B B Nb Ti Al Ti Al Ti Al Ti Al Ti Al Ti Al Ti Al Ti Al Ti Al Ti Al Ti Al Ti Al Ti Al Ti Al Ti Al Ti Al Ti Al Ti Al Ti Al Ti Al Ti Al Ti Al Ti Al Ti Al Ti Al Ti Al Ti Al Ti Al Ti Al Ti Al", "substrate_atoms": 160, "positions_from_the_learned_potential_A": [[-2.34, 4.95, 6.91], [-0.78, 6.6, 7.61], [-2.34, 6.6, 8.55], [-0.78, 4.95, 9.46], [-2.34, 6.6, 10.34], [-0.78, 6.6, 11.24], [-2.34, 4.95, 12.12], [-0.78, 6.6, 13.03], [-2.34, 6.6, 13.99], [-0.78, 4.95, 14.72], [-2.34, 6.6, 16.57], [-0.78, 4.95, 17.29], [-2.34, 4.95, 18.26], [-0.78, 6.6, 19.17], [-2.34, 4.96, 20.05], [-0.78, 4.97, 20.95], [-2.34, 3.31, 21.81], [-0.79, 4.97, 22.76], [-2.35, 5.0, 23.69], [-0.82, 3.29, 24.41], [-2.34, 8.25, 6.91], [-0.78, 9.9, 7.61], [-2.34, 9.9, 8.55], [-0.78, 8.25, 9.46], [-2.34, 9.9, 10.34], [-0.78, 9.9, 11.24], [-2.34, 8.25, 12.12], [-0.78, 9.91, 13.03], [-2.34, 9.91, 13.99], [-0.78, 8.25, 14.72], [-2.34, 9.91, 16.57], [-0.78, 8.25, 17.29], [-2.34, 8.25, 18.26], [-0.78, 9.91, 19.17], [-2.34, 8.25, 20.05], [-0.78, 8.25, 20.95], [-2.35, 6.61, 21.83], [-0.76, 8.25, 22.75], [-2.35, 8.26, 23.68], [-0.77, 6.62, 24.45], [0.78, 1.65, 6.91], [2.34, 3.3, 7.61], [0.78, 3.3, 8.55], [-3.9, 8.25, 9.46], [0.78, 3.3, 10.34], [2.34, 3.3, 11.24], [0.78, 1.65, 12.12], [2.34, 3.3, 13.03], [0.78, 3.3, 13.99], [-3.9, 8.25, 14.72], [0.78, 3.3, 16.57], [-3.9, 8.25, 17.29], [0.78, 1.65, 18.26], [2.34, 3.3, 19.17], [0.78, 1.65, 20.04], [-3.91, 8.26, 20.93], [-5.47, 6.6, 21.82], [-3.91, 8.26, 22.72], [0.76, 1.66, 23.63], [-3.97, 6.63, 24.41], [0.78, 4.95, 6.91], [2.34, 6.6, 7.61], [0.78, 6.6, 8.55], [2.34, 4.95, 9.46], [0.78, 6.6, 10.34], [2.34, 6.6, 11.24], [0.78, 4.95, 12.12], [2.34, 6.6, 13.03], [0.78, 6.6, 13.99], [2.34, 4.95, 14.72], [0.78, 6.6, 16.57], [2.34, 4.95, 17.29], [0.78, 4.95, 18.26], [2.34, 6.6, 19.17], [0.78, 4.96, 20.05], [2.34, 4.95, 20.94], [0.77, 3.32, 21.82], [2.34, 4.98, 22.76], [0.77, 4.98, 23.73], [2.32, 3.31, 24.41], [0.78, 8.25, 6.91], [2.34, 9.9, 7.61], [0.78, 9.9, 8.55], [2.34, 8.25, 9.46], [0.78, 9.9, 10.34], [2.34, 9.9, 11.24], [0.78, 8.25, 12.12], [2.34, 9.91, 13.03], [0.78, 9.91, 13.99], [2.34, 8.25, 14.72], [0.78, 9.91, 16.57], [2.34, 8.25, 17.29], [0.78, 8.25, 18.26], [2.34, 9.91, 19.17], [0.78, 8.25, 20.05], [2.35, 8.25, 20.94], [0.79, 6.61, 21.84], [2.35, 8.24, 22.76], [0.83, 8.24, 23.73], [2.4, 6.6, 24.49], [0.78, 11.55, 6.91], [-3.9, 6.6, 7.61], [-5.47, 6.6, 8.55], [-3.9, 4.95, 9.46], [-5.47, 6.6, 10.34], [-3.9, 6.6, 11.24], [0.78, 11.56, 12.12], [-3.9, 6.6, 13.03], [-5.47, 6.6, 13.99], [-3.9, 4.95, 14.72], [-5.47, 6.6, 16.57], [-3.9, 4.95, 17.29], [0.78, 11.56, 18.26], [-3.9, 6.6, 19.17], [0.78, 11.55, 20.05], [-3.9, 4.95, 20.94], [0.8, 9.89, 21.83], [-3.9, 4.96, 22.74], [0.79, 11.53, 23.65], [2.42, 9.92, 24.43], [3.91, 4.95, 6.91], [5.47, 6.6, 7.61], [3.9, 6.6, 8.55], [-0.78, 11.55, 9.46], [3.9, 6.6, 10.34], [5.46, 6.6, 11.24], [3.9, 4.95, 12.12], [5.47, 6.6, 13.03], [3.9, 6.6, 13.99], [-0.78, 11.56, 14.72], [3.9, 6.6, 16.57], [-0.78, 11.56, 17.29], [3.9, 4.95, 18.26], [5.47, 6.6, 19.17], [3.9, 4.94, 20.04], [-0.78, 11.54, 20.93], [-2.34, 9.9, 21.83], [-0.78, 11.52, 22.73], [3.91, 4.92, 23.64], [-0.73, 9.85, 24.43], [3.91, 8.25, 6.91], [-0.78, 3.3, 7.61], [-2.34, 3.3, 8.55], [-0.78, 1.65, 9.46], [-2.34, 3.3, 10.34], [-0.78, 3.3, 11.24], [3.9, 8.25, 12.12], [-0.78, 3.3, 13.03], [-2.34, 3.3, 13.99], [-0.78, 1.65, 14.72], [-2.34, 3.3, 16.57], [-0.78, 1.65, 17.29], [3.9, 8.25, 18.26], [-0.78, 3.3, 19.17], [3.9, 8.25, 20.05], [-0.78, 1.65, 20.93], [3.91, 6.59, 21.81], [-0.79, 1.65, 22.72], [3.91, 8.23, 23.6], [5.47, 6.56, 24.4], [3.59, 7.72, 36.28], [1.09, 6.4, 36.29], [5.47, 7.06, 34.34], [2.97, 5.74, 34.38], [3.59, 7.72, 32.4], [-1.41, 11.68, 32.4], [5.48, 7.07, 30.47], [2.97, 5.73, 30.49], [3.49, 7.84, 28.67], [4.8, 5.15, 28.61], [4.86, 7.11, 26.81], [3.88, 4.72, 26.1], [2.34, 3.76, 36.28], [-0.16, 2.44, 36.29], [-2.03, 9.7, 34.34], [-4.53, 8.38, 34.38], [2.34, 3.76, 32.4], [-2.66, 7.72, 32.4], [-2.04, 9.72, 30.45], [-4.52, 8.36, 30.43], [2.43, 3.59, 28.31], [-2.65, 7.6, 28.63], [-2.47, 8.46, 26.14], [0.9, 1.81, 26.14], [-5.16, 6.4, 36.28], [-1.41, 11.68, 36.29], [-3.28, 5.74, 34.34], [0.47, 11.02, 34.38], [-5.16, 6.4, 32.4], [2.34, 10.36, 32.4], [-3.32, 5.71, 30.49], [0.45, 11.07, 30.42], [-5.11, 6.51, 28.31], [2.24, 10.45, 28.43], [-2.74, 5.45, 26.37], [0.67, 11.37, 26.23], [-0.16, 9.04, 36.28], [-2.66, 7.72, 36.29], [1.72, 8.38, 34.34], [-0.78, 7.06, 34.38], [-0.16, 9.04, 32.4], [1.09, 6.4, 32.4], [1.66, 8.46, 30.44], [-0.77, 7.05, 30.42], [-0.35, 9.24, 28.35], [1.2, 6.35, 28.58], [1.33, 8.43, 26.39], [-0.66, 6.91, 27.05], [-1.41, 5.08, 36.28], [2.34, 10.36, 36.29], [0.47, 4.42, 34.34], [-2.03, 3.1, 34.38], [-1.41, 5.08, 32.4], [-0.16, 2.44, 32.4], [0.53, 4.36, 30.46], [-2.04, 3.1, 30.52], [-1.37, 4.93, 28.66], [-0.15, 2.42, 28.52], [0.64, 4.71, 26.35], [-2.12, 3.01, 26.74]], "relaxed_positions_A": [[-2.34, 4.95, 6.91], [-0.78, 6.6, 7.61], [-2.34, 6.6, 8.55], [-0.78, 4.95, 9.46], [-2.34, 6.6, 10.34], [-0.78, 6.6, 11.24], [-2.34, 4.95, 12.12], [-0.78, 6.6, 13.03], [-2.34, 6.6, 13.99], [-0.78, 4.95, 14.72], [-2.34, 6.6, 16.57], [-0.78, 4.95, 17.29], [-2.34, 4.95, 18.26], [-0.78, 6.6, 19.17], [-2.34, 4.95, 20.07], [-0.78, 4.96, 20.97], [-2.34, 3.31, 21.85], [-0.78, 4.97, 22.8], [-2.34, 5.0, 23.74], [-0.81, 3.31, 24.45], [-2.34, 8.25, 6.91], [-0.78, 9.9, 7.61], [-2.34, 9.9, 8.55], [-0.78, 8.25, 9.46], [-2.34, 9.9, 10.34], [-0.78, 9.9, 11.24], [-2.34, 8.25, 12.12], [-0.78, 9.91, 13.03], [-2.34, 9.91, 13.99], [-0.78, 8.25, 14.72], [-2.34, 9.91, 16.57], [-0.78, 8.25, 17.29], [-2.34, 8.25, 18.26], [-0.78, 9.91, 19.17], [-2.34, 8.26, 20.06], [-0.78, 8.25, 20.97], [-2.34, 6.61, 21.86], [-0.77, 8.25, 22.79], [-2.35, 8.26, 23.72], [-0.77, 6.62, 24.47], [0.78, 1.65, 6.91], [2.34, 3.3, 7.61], [0.78, 3.3, 8.55], [-3.9, 8.25, 9.46], [0.78, 3.3, 10.34], [2.34, 3.3, 11.24], [0.78, 1.65, 12.12], [2.34, 3.3, 13.03], [0.78, 3.3, 13.99], [-3.9, 8.25, 14.72], [0.78, 3.3, 16.57], [-3.9, 8.25, 17.29], [0.78, 1.65, 18.26], [2.34, 3.3, 19.17], [0.78, 1.65, 20.06], [-3.91, 8.26, 20.96], [-5.47, 6.6, 21.84], [-3.91, 8.27, 22.76], [0.75, 1.66, 23.68], [-3.95, 6.63, 24.43], [0.78, 4.95, 6.91], [2.34, 6.6, 7.61], [0.78, 6.6, 8.55], [2.34, 4.95, 9.46], [0.78, 6.6, 10.34], [2.34, 6.6, 11.24], [0.78, 4.95, 12.12], [2.34, 6.6, 13.03], [0.78, 6.6, 13.99], [2.34, 4.95, 14.72], [0.78, 6.6, 16.57], [2.34, 4.95, 17.29], [0.78, 4.95, 18.26], [2.34, 6.6, 19.17], [0.78, 4.96, 20.07], [2.34, 4.95, 20.97], [0.77, 3.31, 21.85], [2.34, 4.97, 22.79], [0.77, 4.98, 23.75], [2.31, 3.31, 24.44], [0.78, 8.25, 6.91], [2.34, 9.9, 7.61], [0.78, 9.9, 8.55], [2.34, 8.25, 9.46], [0.78, 9.9, 10.34], [2.34, 9.9, 11.24], [0.78, 8.25, 12.12], [2.34, 9.91, 13.03], [0.78, 9.91, 13.99], [2.34, 8.25, 14.72], [0.78, 9.91, 16.57], [2.34, 8.25, 17.29], [0.78, 8.25, 18.26], [2.34, 9.91, 19.17], [0.78, 8.25, 20.07], [2.34, 8.25, 20.97], [0.79, 6.61, 21.87], [2.35, 8.24, 22.8], [0.82, 8.24, 23.77], [2.38, 6.59, 24.52], [0.78, 11.55, 6.91], [-3.9, 6.6, 7.61], [-5.47, 6.6, 8.55], [-3.9, 4.95, 9.46], [-5.47, 6.6, 10.34], [-3.9, 6.6, 11.24], [0.78, 11.56, 12.12], [-3.9, 6.6, 13.03], [-5.47, 6.6, 13.99], [-3.9, 4.95, 14.72], [-5.47, 6.6, 16.57], [-3.9, 4.95, 17.29], [0.78, 11.56, 18.26], [-3.9, 6.6, 19.17], [0.78, 11.55, 20.06], [-3.9, 4.95, 20.96], [0.79, 9.89, 21.85], [-3.9, 4.96, 22.78], [0.79, 11.54, 23.68], [2.4, 9.93, 24.45], [3.91, 4.95, 6.91], [5.47, 6.6, 7.61], [3.9, 6.6, 8.55], [-0.78, 11.55, 9.46], [3.9, 6.6, 10.34], [5.46, 6.6, 11.24], [3.9, 4.95, 12.12], [5.47, 6.6, 13.03], [3.9, 6.6, 13.99], [-0.78, 11.56, 14.72], [3.9, 6.6, 16.57], [-0.78, 11.56, 17.29], [3.9, 4.95, 18.26], [5.47, 6.6, 19.17], [3.9, 4.95, 20.07], [-0.78, 11.55, 20.96], [-2.34, 9.9, 21.86], [-0.78, 11.53, 22.77], [3.92, 4.92, 23.68], [-0.74, 9.86, 24.46], [3.91, 8.25, 6.91], [-0.78, 3.3, 7.61], [-2.34, 3.3, 8.55], [-0.78, 1.65, 9.46], [-2.34, 3.3, 10.34], [-0.78, 3.3, 11.24], [3.9, 8.25, 12.12], [-0.78, 3.3, 13.03], [-2.34, 3.3, 13.99], [-0.78, 1.65, 14.72], [-2.34, 3.3, 16.57], [-0.78, 1.65, 17.29], [3.9, 8.25, 18.26], [-0.78, 3.3, 19.17], [3.9, 8.26, 20.07], [-0.78, 1.66, 20.96], [3.91, 6.6, 21.85], [-0.79, 1.64, 22.78], [3.91, 8.24, 23.67], [5.47, 6.56, 24.44], [3.56, 7.72, 36.39], [1.06, 6.4, 36.4], [5.44, 7.06, 34.45], [2.94, 5.74, 34.49], [3.56, 7.72, 32.51], [-1.43, 11.68, 32.52], [5.46, 7.08, 30.58], [2.94, 5.73, 30.58], [3.46, 7.9, 28.79], [4.75, 5.16, 28.71], [4.8, 7.1, 26.91], [3.9, 4.72, 26.17], [2.31, 3.76, 36.39], [-0.18, 2.43, 36.4], [-2.06, 9.7, 34.45], [-4.56, 8.38, 34.49], [2.32, 3.76, 32.51], [-2.68, 7.72, 32.52], [-2.06, 9.71, 30.54], [-4.54, 8.36, 30.51], [2.42, 3.56, 28.39], [-2.67, 7.6, 28.7], [-2.46, 8.47, 26.21], [0.9, 1.75, 26.2], [-5.18, 6.4, 36.39], [-1.43, 11.68, 36.4], [-3.3, 5.74, 34.45], [0.44, 11.02, 34.49], [-5.18, 6.4, 32.51], [2.31, 10.36, 32.52], [-3.35, 5.71, 30.59], [0.41, 11.07, 30.5], [-5.16, 6.49, 28.4], [2.21, 10.46, 28.5], [-2.73, 5.43, 26.4], [0.67, 11.38, 26.27], [-0.18, 9.04, 36.39], [-2.68, 7.72, 36.4], [1.69, 8.38, 34.45], [-0.81, 7.06, 34.49], [-0.18, 9.04, 32.51], [1.07, 6.4, 32.52], [1.62, 8.48, 30.55], [-0.79, 7.04, 30.52], [-0.38, 9.27, 28.4], [1.2, 6.33, 28.65], [1.31, 8.45, 26.45], [-0.68, 6.89, 27.11], [-1.43, 5.08, 36.39], [2.31, 10.36, 36.4], [0.44, 4.42, 34.45], [-2.06, 3.1, 34.49], [-1.43, 5.08, 32.51], [-0.18, 2.44, 32.52], [0.5, 4.34, 30.56], [-2.07, 3.11, 30.64], [-1.41, 4.9, 28.75], [-0.18, 2.39, 28.59], [0.58, 4.67, 26.42], [-2.14, 2.98, 26.79]], "largest_force_eV_per_A": 0.042}, "notes_on_the_results": {"warnings": ["The joined cell has rearranged, moving an atom of Al in TiAl by 1.5 Å, and another search could end elsewhere."]}, "run_times": ["structure search with the learned potential PET-MAD and D3 (220 atoms): 367 s on 16 vCPUs (AMD EPYC).", "r²SCAN+rVV10 relaxation of a slab in our DFT code, 2 runs (60 to 220 atoms): 73 to 366 s each on 16 vCPUs (Intel Xeon).", "r²SCAN+rVV10 single point of a slab in our DFT code (220 atoms): 275 s on 60 vCPUs (Intel Xeon).", "r²SCAN+rVV10 relaxation of a slab in our DFT code (160 atoms): 928 s on 16 vCPUs (Intel Xeon).", "r²SCAN+rVV10 single point of a slab in our DFT code (160 atoms): 667 s on 16 vCPUs (Intel Xeon).", "r²SCAN+rVV10 single point of a slab in our DFT code (60 atoms): 51 s on 16 vCPUs (AMD EPYC)."]}